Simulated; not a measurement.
{"formula": "Sr2NiGe2", "space_group": "C2/m", "property": "relaxed structure and formation energy", "method": {"name": "r²SCAN", "program": "dft", "known_error": "On alloys and other crystals with few anions or none in our tests, it missed measured formation enthalpies by 0.05 eV per atom and volumes by 1.5% on average. Its competing phases and elements may have used any of our builds. Put on one zero, their energies agreed within 0.13 meV per atom in nine of ten, but about one magnetic run in fifty ended in another state."}, "notes": ["The hull is built from a list of measured and predicted phases of these elements, in the same method. Most of those were relaxed by a learned potential and then loosely by DFT, which in a few left the potential's cell as it was.", "In our tests the cohesive energies of 22 transition metals missed by 0.4 eV per atom on average, and a compound carries its elements' errors in proportion.", "The states at the Fermi level are averaged over about 0.1 eV.", "A label such as Sr1 counts that element's sites, in the structure's order.", "The formation energy is relative to fcc Sr (ferromagnetic in r²SCAN, unlike the real metal; the moments lower that metal by about 8 meV per Sr atom), ferromagnetic fcc Ni and diamond Ge.", "Our list of phases has no other structure of this formula, so none was compared."], "structure": {"cell": {"a": 11.754, "b": 4.332, "c": 10.831, "beta": 118.74}, "sites": [["Sr", "4i", -0.0002, 0, 0.3376], ["Sr", "4i", 0.1873, 0, 0.1082], ["Ni", "4i", 0.2895, 0, 0.652], ["Ge", "4i", 0.3072, 0, 0.4349], ["Ge", "4i", 0.4984, 0, 0.1226]], "relaxed_in": "r²SCAN", "before_relaxation": {"source": "a guess, made by putting other elements into a structure that a learned potential had relaxed, and scaling its cell", "space_group": "C2/m", "cell": {"a": 11.114, "b": 4.479, "c": 10.859, "beta": 118.11}, "sites": [["Sr", "4i", 0.0023, 0, 0.332], ["Sr", "4i", 0.1879, 0, 0.109], ["Ni", "4i", 0.2792, 0, 0.6468], ["Ge", "4i", 0.3346, 0, 0.4376], ["Ge", "4i", 0.4923, 0, 0.1228]]}}, "values": {"formation_energy_eV_per_atom": -0.528, "energy_above_hull_meV_per_atom": 93, "cohesive_energy_eV_per_atom": 3.73, "band_gap_eV": 0.0, "states_at_fermi_level_per_eV_per_atom": 0.6, "unenhanced_sommerfeld_coefficient_mJ_per_K2_per_mol_of_atoms": 1.42, "density_g_per_cm3": 5.21, "volume_Å3_per_atom": 24.18, "magnetic_order": "none", "dimensions_of_bonding": 3, "is_polar": false, "nearest_neighbours_Å": {"Ni–Ge": 2.42, "Sr–Ge": 3.12}, "neighbours": {"Sr1": "7 Ge (5 at 3.17 to 3.25 and 2 at 3.64 Å), 4 Ni (2 at 3.25, 1 at 3.46 and 1 at 3.47 Å) and 4 Sr (1 at 3.52, 2 at 3.95 and 1 at 4.04 Å)", "Sr2": "6 Ge at 3.12 to 3.58 Å, 2 Ni at 3.29 Å and 6 Sr at 3.87 to 4.04 Å", "Ni": "4 Ge (2 at 2.42, 1 at 2.46 and 1 at 2.52 Å) and 6 Sr at 3.25 to 3.47 Å", "Ge1": "3 Ni (2 at 2.42 and 1 at 2.46 Å), 6 Sr (4 at 3.12 to 3.25 and 2 at 3.64 Å) and 2 Ge at 3.21 Å", "Ge2": "1 Ni at 2.52 Å, 1 Ge at 2.67 Å (Ni–Ge–Ge 119°) and 7 Sr at 3.16 to 3.58 Å"}, "shortest_distances_of_other_pairs_Å": {"Ni–Ni": 3.67}, "lowest_mixture_of_other_formulas": [{"formula": "SrNiGe", "space_group": "P2_13", "share_of_atoms": 0.6, "formation_energy_eV_per_atom": -0.554, "structure_is_by_analogy": true}, {"formula": "SrGe", "space_group": "Cmcm", "share_of_atoms": 0.4, "formation_energy_eV_per_atom": -0.721, "structure_is_from": "the Materials Project"}], "energy_above_that_mixture_meV_per_atom": 93}, "notes_on_the_results": {"notes": ["DFT reaches this structure both by itself and after a learned potential has taken the relaxation's first steps. No distortion of lower symmetry was looked for, except any that an order of spins or orbitals brings, so the crystal may be unstable against one.", "The SrNiGe in the mixture lies 3 meV per atom below a measured form, which is in space group Pnma (COD 4335169).", "No lower state came from starting with parallel or opposed spins."]}, "run_times": {"relaxation_and_ground_state": ["The learned potential PET-OMat, first guess at the structure, which DFT may not use (10 atoms): 8 s on 4 vCPUs (AMD EPYC).", "r²SCAN single point, 4 runs (10 atoms): from 14 s (144 k-points, light settings) to 18 s (50 k-points, spin-polarised) on 4 vCPUs (AMD EPYC), summing to 66 s.", "r²SCAN single point, 9 runs: from 6 s (10 atoms, 144 k-points, spin-polarised, light settings) to 25 s (20 atoms, 72 k-points, spin-polarised, light settings) on 16 vCPUs (AMD EPYC), summing to 2.4 min.", "r²SCAN relaxation, 2 runs (10 atoms, 6 steps): 9 s (64 k-points) and 17 s (200 k-points) on 16 vCPUs (AMD EPYC).", "r²SCAN single point with band energies (10 atoms, 200 k-points, bands at 276 k-points): 24 s on 16 vCPUs (AMD EPYC).", "Together these used 57 vCPU-minutes."]}}